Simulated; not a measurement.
{"formula": "SrLaSe2F", "space_group": "P4/nmm", "property": "refractive index and optical absorption", "method": {"name": "r²SCAN+rVV10 by independent particles, moved to HSE06's gap, without excitons, local fields, phonons or spin–orbit coupling", "program": "dft", "known_error": "In our tests on 54 crystals with direct gaps over 1.2 eV, it missed the refractive index measured below the gap by 3% on average, while Abbe numbers were about a quarter too high, and absorption near the edge was often only half the measured."}, "notes": ["r²SCAN+rVV10 misplaces the f levels of La, so the transitions from or to them are unreliable."], "caution": "Some of these results are doubtful; see the notes after them.", "values": {"refractive_index_at_long_wavelengths": 2.33, "electronic_permittivity": 5.43, "refractive_index_at_589_nm": 2.46, "refractive_index_at_589_nm_by_polarisation": {"across c": 2.41, "along c": 2.54}, "birefringence_at_long_wavelengths": 0.074, "birefringence_at_589_nm": 0.123, "abbe_number": null, "onset_of_direct_absorption_at_1_per_μm_eV": 0.8, "onset_above_band_gap_eV": 0.05, "onset_of_direct_absorption_at_10_per_μm_eV": 3.07, "direct_absorption_at_589_nm_per_μm": 0.4, "efficiency_of_an_ideal_solar_cell_0.5_μm_thick_by_direct_absorption_percent": 11.0}, "structure": {"origin_choice": 2, "cell": {"a": 4.239, "c": 14.615}, "sites": [["Sr", "2c", 0.25, 0.25, 0.0904], ["La", "2c", 0.25, 0.25, 0.6293], ["Se", "2c", 0.25, 0.25, 0.4068], ["Se", "2c", 0.25, 0.25, 0.8158], ["F", "2a", 0.75, 0.25, 0]], "relaxed_in": "r²SCAN+rVV10", "starting_structure": "a calculated one from the Alexandria database"}, "ground_state": {"method": "r²SCAN+rVV10", "program": "dft", "energy_above_hull_meV_per_atom": 133, "magnetic_order": "none"}, "notes_on_the_results": {"notes": ["Every transition is moved up by 0.35 eV, which makes the least direct gap 0.75 eV, as in HSE06. That is also its band gap.", "The transition across r²SCAN+rVV10's least direct gap, at Z, is weak: its Kane energy 2|p|²/m is 0.11 eV, as a mean over polarisations (0.16 across c and 0.00 along c). That is summed over the 2 transitions within about 0.03 eV of the lowest. The first transition at that point whose mean Kane energy is 1 eV or more lies 1.85 eV higher.", "Some polarisation reaches 1 per μm at 0.77 eV, but from 1.40 to 2.54 eV none does, and only at 3.04 eV do they all. By axis, it is first reached at 0.77 eV across c and 3.04 eV along c. In between, the strongest absorption falls back to 0.38 per μm, at 2.50 eV.", "Up to 8 eV, the mean ε₂, smoothed by 0.1 eV, has peaks of 2.7 at 3.4 eV, 8.5 at 4.9 eV, 7.4 at 6.0 eV and 6.7 at 7.6 eV.", "Light of 589 nm lies above the direct gap, so the index there is the real part of a complex one, which we haven't tested and which can change fast with the wavelength. The mean index rises by 0.2567 from 656 to 486 nm, for an Abbe number of 5.7, which doesn't count, since the crystal absorbs at or near those wavelengths.", "Sunlight (AM1.5G) offers 57.7 mA/cm² above the band gap of 0.75 eV, of which a film 500 nm thick on a mirror, with no reflection at its front, absorbs 26.5. With only the radiative loss of a perfect absorber with that gap, a film's efficiency would be 11.0%.", "Spin–orbit coupling, which is left out, narrows the least direct gap by 0.13 eV, and may move the onsets by as much.", "A weaker band lies below the main absorption, and the onset at 1 per μm may be either's.", "The onsets share the error of HSE06's gap. In our tests on 27 semiconductors to which it gave under 1 eV, HSE06 missed the measured gap by 0.2 eV on average.", "The remaining notes are on the crystal's structure and ground state.", "In r²SCAN+rVV10, a gap as narrow as this crystal's is often half the real one, or less."]}, "run_times": {"this_property": ["HSE06 single point with band energies, 2 runs (10 atoms, 98 k-points): 29 s (bands at 1 k-point) and 34 s (bands at 2 k-points) on 16 vCPUs (AMD EPYC).", "r²SCAN+rVV10 single point with independent-particle optics (10 atoms, 144 k-points, 142 bands, k·p interpolation between the k-points): 89 s on 4 vCPUs (AMD EPYC).", "r²SCAN+rVV10 single point with independent-particle optics (10 atoms, 144 k-points, 1 k-point for the optics, 48 empty bands): 33 s on 4 vCPUs (AMD EPYC).", "Together these used 25 vCPU-minutes."]}}